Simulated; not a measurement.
{"formula": "YSc(BO3)2", "space_group": "R-3", "property": "Seebeck coefficient against doping and temperature", "of": {"carriers": "holes"}, "method": {"name": "Boltzmann equation at a constant relaxation time, on HSE06's bands with spin–orbit coupling, as our own script fitted them to its levels and r²SCAN's", "program": "The DFT code and BoltzTraP2 26.3.1", "known_error": "In our only tests with gaps over 1 eV in r²SCAN, on three oxides and TiCoSb, whose gaps reach 2.2 eV, it fell short of all 14 measured coefficients, typically by a third."}, "notes": ["BoltzTraP2 interpolated the bands from 225 k-points that symmetry leaves distinct, and misses further points near the edges by about 1 meV.", "Each mass is that of one parabolic band with as many holes and the same conductivity or Seebeck coefficient.", "The values without an axis are for grains of all orientations side by side.", "While one sign of carrier conducts, the coefficient depends on how the relaxation time changes with energy, and not on its length. The second set of values has scattering in proportion to the density of states, which in doped crystals missed measurements by more, nearly always falling short, and sometimes had the wrong sign.", "Doping only moves the Fermi level in the static crystal's bands, which is crude at 10²¹ per cm³. Phonon drag and polarons are left out, and whether the crystal can be so doped or so heated isn't calculated.", "The remaining notes are on the crystal's structure and ground state.", "The gap in r²SCAN is typically 20 to 30% too narrow, by our tests."], "caution": "Some of these results are doubtful; see the notes after them.", "structure": {"cell": {"a": 4.869, "c": 15.94}, "sites": [["Y", "3a", 0, 0, 0], ["Sc", "3b", 0, 0, 0.5], ["B", "6c", 0, 0, 0.245], ["O", "18f", 0.0194, 0.292, 0.2463]], "relaxed_in": "r²SCAN", "starting_structure": "a calculated one from the Materials Project"}, "values": {"net_doping_per_cm3": [1e+18, 1e+19, 1e+20, 1e+21], "seebeck_coefficient_microvolt_per_K": {"300 K": [723, 525, 329, 150], "600 K": [809, 610, 413, 219], "900 K": [852, 654, 456, 259]}, "seebeck_coefficient_with_scattering_by_density_of_states_microvolt_per_K": {"300 K": [650, 452, 258, 90], "600 K": [750, 552, 354, 166], "900 K": [807, 608, 410, 217]}, "seebeck_coefficient_by_axis_microvolt_per_K": {"a": {"300 K": [728, 529, 334, 154], "600 K": [812, 614, 416, 222], "900 K": [852, 654, 455, 258]}, "c": {"300 K": [705, 507, 311, 132], "600 K": [794, 595, 398, 206], "900 K": [852, 654, 456, 263]}}, "conductivity_over_relaxation_time_1e18_per_ohm_m_s": {"300 K": [0.012, 0.12, 1.2, 11], "600 K": [0.0089, 0.089, 0.89, 8.2], "900 K": [0.0069, 0.069, 0.68, 6.5]}, "conductivity_over_relaxation_time_by_axis_1e18_per_ohm_m_s": {"a": {"300 K": [0.015, 0.15, 1.4, 13], "600 K": [0.011, 0.11, 1.1, 10], "900 K": [0.0085, 0.085, 0.84, 8.0]}, "c": {"300 K": [0.008, 0.08, 0.78, 6.5], "600 K": [0.005, 0.05, 0.49, 4.4], "900 K": [0.0037, 0.037, 0.37, 3.4]}}, "fermi_level_below_the_valence_band_top_eV": {"300 K": [-0.15, -0.09, -0.03, 0.04], "600 K": [-0.37, -0.25, -0.13, 0.0], "900 K": [-0.61, -0.43, -0.25, -0.07]}, "conductivity_mass_in_electron_masses": {"300 K": [2.3, 2.3, 2.3, 2.6], "600 K": [3.2, 3.2, 3.2, 3.4], "900 K": [4.1, 4.1, 4.1, 4.3]}, "seebeck_mass_in_electron_masses": {"300 K": [5.9, 5.9, 5.9, 6.1], "600 K": [5.8, 5.8, 5.7, 5.7], "900 K": [5.4, 5.4, 5.3, 5.3]}, "highest_power_factor_over_relaxation_time_1e10_W_per_m_K2_s": {"300 K": 25, "600 K": 40, "900 K": 44}, "doping_at_that_power_factor_per_cm3": {"300 K": 9e+20, "600 K": 1e+21, "900 K": 1e+21}, "seebeck_coefficient_at_that_power_factor_microvolt_per_K": {"300 K": 155, "600 K": 219, "900 K": 259}, "gap_of_these_bands_eV": 6.61}, "ground_state": {"method": "r²SCAN", "program": "dft", "energy_above_hull_meV_per_atom": 11, "magnetic_order": "none"}, "notes_on_the_results": {"notes": ["The bands are r²SCAN's, corrected by a fit to HSE06's own levels at 54 k-points. Near the edges the fit misses a point that is left out of it by about 3 meV, on average.", "The bands have a gap of 6.61 eV, against a gap of 5.16 eV in r²SCAN with spin–orbit coupling.", "Within 0.3 eV of their top, the valence bands have maxima at the zone-boundary point k = (0, 0.5, 1) (3 valleys), at a point near k = (0.66, −0.38, 0.16) (6 valleys, 0.16 eV lower) and at Γ (one valley, shared by 2 bands, 0.21 eV lower). Here k is in the reciprocal axes of the conventional cell. Valleys with a barrier of under 15 meV between them count as one.", "The highest power factor is sought among the dopings of 10¹⁷ to 10²¹ per cm³ that give the coefficient the carriers' own sign, and leave the Fermi level within 0.5 eV of the gap. At 600 and 900 K it is still rising at one of those limits."]}, "run_times": {"this_property": ["r²SCAN+SOC single point with band energies, 4 runs (10 atoms, 98 k-points): from 6 s (bands at 31 k-points) to 17 s (bands at 148 k-points) on 16 vCPUs, summing to 44 s.", "Gaussian-process model of a hybrid's correction to the bands, 3 runs: 1 to 2 s each on 4 vCPUs (Intel Xeon), summing to 5 s.", "HSE06+SOC single point with band energies, 2 runs (10 atoms, 4×4×4 k-mesh, light settings): 59 s (bands at 18 k-points) and 68 s (bands at 22 k-points) on 16 vCPUs (Intel Xeon).", "BoltzTraP2, band interpolation and Boltzmann transport (10 atoms, 10 bands, 225 irreducible k-points): 8 s on 4 vCPUs (Intel Xeon).", "BoltzTraP2, band interpolation and search for valleys (10 atoms, 10 bands, 225 irreducible k-points): 3 s on 4 vCPUs (Intel Xeon).", "Together these used 47 vCPU-minutes."]}}